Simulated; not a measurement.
{"formula": "Zn4Se3S", "space_group": "P-43m", "property": "barrier to an atom's migration", "of": {"atom": "S", "mechanism": "interstitial", "path": "the easiest that leads in all three directions"}, "method": {"name": "r²SCAN in a supercell, on paths from nudged elastic bands in the learned potential PET-MAD", "program": "The DFT code, with UPET 0.3.1 and ASE 3.30 for the paths", "known_error": "For insulators' own interstitials we have compared only four barriers with measurements, and plain r²SCAN was 0.2 to 0.4 eV too low for F in three fluorites, and 0.06 for Ag in AgBr."}, "notes": ["The barrier is the least energy, above the lowest form of one isolated interstitial, at which the hops that were found join into one network in three directions. The energy to make the interstitial, its binding to other defects, and zero-point motion are left out.", "The supercell has 64 atoms and repeats every 11.2 Å, with the crystal's lattice held. The supercell is neutral, but its interstitial may pass charge to the crystal's bands, and a real one may be charged.", "The potential's own values, the hops' lengths and the size corrections come from structures that the learned potential PET-MAD relaxed and DFT didn't. The potential was trained on r²SCAN.", "Each energy has its own size correction, for the strain between the defect and its periodic copies, which the potential finds in a cell of 256 atoms.", "The atoms may move in turn, so at the saddle the one that moves farthest needn't be in the bottleneck.", "For such a defect a potential can be much farther from DFT than for a simple ion in a salt.", "Fixed settings of the search for hops, unless a run says otherwise: BFGS relaxes the defect's forms to 0.015 eV/Å or for 150 steps, whichever comes first. A band starts with 5 to 9 images between its ends, and has springs of 1 eV/Å² and the improved tangent. FIRE moves it to 0.3 eV/Å or for 25 steps, and then, with its top image climbing and looser limits for the others, to 0.04 eV/Å or for 80 steps. A band that passes a resting place is split there. A top image that hasn't settled is then moved on its own, by BFGS. A hop is given up if its ends relax to other places, if over 0.12 eV/Å is left on its top image, or if an atom jumps over 2.2 Å between images. In a larger cell BFGS relaxes each form and saddle to 0.01 eV/Å or for 110 steps, with a saddle kept from moving along its band. Any band still running 120 minutes into the search is stopped, and so is any relaxation at 180 minutes.", "Fixed settings of DFT's correction of a hop: it takes up to 10 quasi-Newton steps, which start from the potential's force constants and move no atom over 0.2 Å. They end once the next is predicted to change the energy by under 0.02 eV, or 0.06 after the last that is allowed, and that change is added. A saddle whose first forces reach 0.15 eV/Å (rms) is also tested by a step off it, if any step is left.", "The remaining notes are on the crystal's structure and ground state.", "The gap in r²SCAN is typically 20 to 30% too narrow, by our tests."], "caution": "Some of these results are doubtful; see the notes after them.", "values": {"barrier_in_all_three_directions_eV": 0.5, "hops_calculated_in_DFT": [{"between": "form B and form B", "length_Å": 1.28, "saddle_above_the_lowest_form_eV": 0.45}, {"between": "form A and form B", "atoms_move_by_Å": [2.07, 1.06], "saddle_above_the_lowest_form_eV": 0.5}, {"between": "form A and form B", "atoms_move_by_Å": [2.1, 1.06], "saddle_above_the_lowest_form_eV": 0.74}], "neighbours_of_the_atom_that_moves_farthest": {"at_the_limiting_saddle": "1 Zn at 2.17 Å and 1 Se at 2.37 Å", "nearest_other_atom_there": "S at 2.47 Å", "nearest_Zn_there_had_they_not_moved": "1.51 Å"}, "size_correction_in_the_barrier_eV": 0.03, "by_the_learned_potential_alone": {"barrier_in_all_three_directions_eV": 0.56, "energies_along_the_limiting_hop_without_size_correction_eV": [0.01, 0.16, 0.54, 0.44, 0.28, 0.32, 0.36, 0.26, 0.2], "limiting_hop_bows_by_Å": 0.5}}, "structure": {"cell": {"a": 5.597}, "sites": [["Zn", "4e", 0.2436, 0.2436, 0.2436], ["Se", "3c", 0, 0.5, 0.5], ["S", "1a", 0, 0, 0]], "relaxed_in": "r²SCAN", "starting_structure": "an ordered model of a disordered alloy, made by putting other elements into a structure from the Materials Project or the Crystallography Open Database and relaxing it with the learned potential PET-OMat"}, "ground_state": {"method": "r²SCAN", "program": "dft", "energy_above_hull_meV_per_atom": 7, "magnetic_order": "none"}, "notes_on_the_results": {"notes": ["As the potential relaxes it, without DFT, the interstitial can rest in several forms. Form A is a pair of S atoms 2.05 Å apart, in place of one on a site of S. Form B, which is 0.20 eV higher, is at (0.10, 0.31, 0.56), with 1 Se at 2.21 Å and 2 Zn at 2.25 to 2.34 Å (1 atom of Se has moved 1.1 Å).", "For the lowest interstitial and the other saddles, DFT's energy is that of a structure which the potential relaxed and DFT didn't, since DFT's forces on it were already small. The path also needs 2 other kinds of hop, with lower saddles, which this calculation left to the potential.", "In the potential, and before any correction for the cell's size, the limiting hop has a resting place on the way, 0.25 eV below the saddle.", "The interstitial and the saddle were both started with a spin, and ended with none.", "On the potential's interstitial and saddle, r²SCAN found forces of 0.05 eV/Å (rms). Relaxing the saddle in r²SCAN moved atoms by up to 0.11 Å. That took 1 step for the saddle.", "The easiest path takes 0.50 eV, by a calculation that rests partly on structures which only the potential relaxed.", "In the supercell the potential has 0.54 eV for the saddle that limits its own easiest path, and on the same structures, with no atom moved, a second potential, PET-OMat, has 0.50 eV.", "The search follows a limited number of forms and hops, and can miss a lower path. Of 14 candidate hops, 10 were followed to a saddle, and 1 of those proved to be several hops in a row."]}, "run_times": {"this_property": ["The learned potential PET-MAD, relaxations and nudged elastic bands for an interstitial's hops (65 atoms, at least 10 paths, minima and saddles relaxed again with 257 atoms): 25 min on 16 vCPUs (AMD EPYC).", "The learned potential PET-MAD, finite-difference Hessian to precondition DFT's steps, 4 runs (65 atoms): 37 to 56 s each on 4 vCPUs, summing to 3.1 min.", "r²SCAN single point, 5 runs (65 atoms, 1 k-point, spin-polarised): 18 to 22 s each on 16 vCPUs (AMD EPYC), summing to 1.7 min.", "Together these used 7.3 vCPU-hours."]}}